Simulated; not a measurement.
{"series": "Capture at the levels of Ag_C in diamond", "what_changes": "the charge", "about": "These values are gathered from the members' own records, and the series may have further members that aren't given here. A pair of members is compared in the methods that have both. The methods disagree on it if two put it in opposite orders, each by more than any stated margin, and it's otherwise too close to tell if one is within that margin. Signs are counted likewise. A percentage is null where the mean size is within the margin. Agreement between methods doesn't show that they're right.", "quantities": [{"quantity": "the level above the valence band, in eV", "methods_and_checks": ["DFT, in supercells of 120 to 224 sites, with the screened hybrid HSE06, r²SCAN with 1/ε∞ of exact exchange (DD-r²SCAN), the middle-range hybrid HISS and plain r²SCAN. Each has its own band edges and its own curves, along the line between the two charges' minima. A small v is a vacancy. HSE06's levels passed their lab check, missing 55 measured ones, mostly in Si, Ge and GaN, by 0.13 eV on average (10% of the gap), while HISS's and r²SCAN's failed it. HSE06's differences within a host missed by 0.14 eV, nearly their own mean size, its only three in oxides were about 0.4 eV too shallow, and no gate oxide or silicon nitride was checked."], "members": [{"member": "(+2/+1)", "note": "Its own record has further notes.", "HSE06": 0.39, "DD-r²SCAN": 0.47, "HISS": 0.5, "r²SCAN": 0.09}, {"member": "(+1/0)", "note": "Its own record has further notes.", "HSE06": 1.44, "DD-r²SCAN": 1.54, "HISS": 1.66, "r²SCAN": 1.08}, {"member": "(0/-1)", "note": "Its own record has further notes.", "HSE06": 3.34, "DD-r²SCAN": 3.56, "HISS": 3.75, "r²SCAN": 2.9}, {"member": "(-1/-2)", "note": "Its own record has further notes.", "HSE06": 4.39, "DD-r²SCAN": 4.58, "HISS": 4.82, "r²SCAN": 3.92}], "agreement": {"margin": 0.03, "all methods": {"on_each_member's_sign": {"agree": 4, "disagree": 0}, "on_each_pair's_order": {"agree": 6, "disagree": 0}}, "DD-r²SCAN against HSE06": {"on_each_member's_sign": {"agree": 4, "disagree": 0}, "on_each_pair's_order": {"agree": 6, "disagree": 0}, "mean_difference": 0.148, "mean_absolute_difference_as_percent_of_the_mean_size": 6.2, "mean_absolute_difference_in_changes_between_members_as_percent_of_their_mean_size": 3.7}, "HISS against HSE06": {"on_each_member's_sign": {"agree": 4, "disagree": 0}, "on_each_pair's_order": {"agree": 6, "disagree": 0}, "mean_difference": 0.293, "mean_absolute_difference_as_percent_of_the_mean_size": 12.2, "mean_absolute_difference_in_changes_between_members_as_percent_of_their_mean_size": 8.3}, "r²SCAN against HSE06": {"on_each_member's_sign": {"agree": 4, "disagree": 0}, "on_each_pair's_order": {"agree": 6, "disagree": 0}, "mean_difference": -0.392, "mean_absolute_difference_as_percent_of_the_mean_size": 16.4, "mean_absolute_difference_in_changes_between_members_as_percent_of_their_mean_size": 4.2}}}, {"quantity": "the mean of the two charges' relaxation energies, in eV", "methods_and_checks": ["DFT, in supercells of 120 to 224 sites, with the screened hybrid HSE06, r²SCAN with 1/ε∞ of exact exchange (DD-r²SCAN), the middle-range hybrid HISS and plain r²SCAN. Each has its own band edges and its own curves, along the line between the two charges' minima. A small v is a vacancy. These missed their lab check: 20 in HSE06, mostly in GaN, were too large by 0.17 eV on average (53% of their mean), as an offset and not a factor, though changes within a host were good to 28%."], "members": [{"member": "(+2/+1)", "note": "Its own record has further notes.", "HSE06": 0.18, "DD-r²SCAN": 0.18, "HISS": 0.2, "r²SCAN": 0.14}, {"member": "(+1/0)", "note": "Its own record has further notes.", "HSE06": 0.16, "DD-r²SCAN": 0.16, "HISS": 0.17, "r²SCAN": 0.14}, {"member": "(0/-1)", "note": "Its own record has further notes.", "HSE06": 0.13, "DD-r²SCAN": 0.14, "HISS": 0.12, "r²SCAN": 0.11}, {"member": "(-1/-2)", "note": "Its own record has further notes.", "HSE06": 0.12, "DD-r²SCAN": 0.12, "HISS": 0.13, "r²SCAN": 0.1}], "agreement": {"margin": 0.03, "all methods": {"on_each_member's_sign": {"agree": 4, "disagree": 0}, "on_each_pair's_order": {"agree": 2, "disagree": 0, "too_close_to_tell": 4}}, "DD-r²SCAN against HSE06": {"on_each_member's_sign": {"agree": 4, "disagree": 0}, "on_each_pair's_order": {"agree": 3, "disagree": 0, "too_close_to_tell": 3}, "mean_difference": 0.0025, "mean_absolute_difference_as_percent_of_the_mean_size": 1.7, "mean_absolute_difference_in_changes_between_members_as_percent_of_their_mean_size": 14.3}, "HISS against HSE06": {"on_each_member's_sign": {"agree": 4, "disagree": 0}, "on_each_pair's_order": {"agree": 3, "disagree": 0, "too_close_to_tell": 3}, "mean_difference": 0.0075, "mean_absolute_difference_as_percent_of_the_mean_size": 8.5, "mean_absolute_difference_in_changes_between_members_as_percent_of_their_mean_size": 42.9}, "r²SCAN against HSE06": {"on_each_member's_sign": {"agree": 4, "disagree": 0}, "on_each_pair's_order": {"agree": 2, "disagree": 0, "too_close_to_tell": 4}, "mean_difference": -0.025, "mean_absolute_difference_as_percent_of_the_mean_size": 16.9, "mean_absolute_difference_in_changes_between_members_as_percent_of_their_mean_size": 28.6}}}, {"quantity": "the classical barrier to capturing a hole, in eV, where the level is in the gap and the curves give one under 2.5", "methods_and_checks": ["DFT, in supercells of 120 to 224 sites, with the screened hybrid HSE06, r²SCAN with 1/ε∞ of exact exchange (DD-r²SCAN), the middle-range hybrid HISS and plain r²SCAN. Each has its own band edges and its own curves, along the line between the two charges' minima. A small v is a vacancy. These missed their lab check: half of 16 in HSE06 were 0.12 to 2.3 eV where the measured activation energy is under 0.09, so a high one doesn't show that the real capture is slow."], "members": [{"member": "(+2/+1)", "note": "Its own record has further notes. HSE06's and r²SCAN's rest on an extended curve.", "HSE06": 0.07, "r²SCAN": 0.01}, {"member": "(+1/0)", "note": "Its own record has further notes. HSE06's is over 2.5. r²SCAN's rests on an extended curve."}, {"member": "(0/-1)", "note": "Its own record has further notes. HSE06's is over 2.5."}, {"member": "(-1/-2)", "note": "Its own record has further notes. HSE06's is over 2.5."}]}]}